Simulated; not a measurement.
{"formula": "C12H12Cl4N2Pd", "space_group": "P-1", "property": "band gap", "method": {"name": "HSE06, without phonons or spin–orbit coupling, but for the values that name the coupling", "program": "dft", "known_error": ""}, "notes": ["Coordinates of k are in the reciprocal axes of the conventional cell."], "values": {"band_gap_eV": 2.34, "gap_type": "indirect", "valence_top_at": "zone-boundary point k = (0, 0.5, 0.5)", "conduction_bottom_at": "zone-boundary point k = (0, 0, 0.5)", "least_direct_gap_eV": 2.38, "least_direct_gap_at": "zone-boundary point k = (0, 0, 0.5)", "band_gap_with_spin_orbit_eV": 2.27}, "structure": {"cell": {"a": 6.682, "b": 7.163, "c": 8.048, "alpha": 71.41, "beta": 74.4, "gamma": 78.68}, "sites": [["N", "2i", 0.2104, 0.536, 0.7232], ["H", "2i", 0.1287, 0.7168, 0.4873], ["H", "2i", 0.152, 0.6481, 0.7839], ["H", "2i", 0.2696, 0.4545, 0.3284], ["H", "2i", 0.3001, 0.3523, 0.9533], ["H", "2i", 0.4501, 0.1394, 0.3225], ["H", "2i", 0.4542, 0.0766, 0.8154], ["Pd", "1a", 0, 0, 0], ["C", "2i", 0.1985, 0.5704, 0.5518], ["C", "2i", 0.2777, 0.424, 0.4674], ["C", "2i", 0.2976, 0.3632, 0.8169], ["C", "2i", 0.3711, 0.2402, 0.5591], ["C", "2i", 0.3793, 0.212, 0.7383], ["C", "2i", 0.4572, 0.0924, 0.4632], ["Cl", "2i", 0.079, 0.0592, 0.2417], ["Cl", "2i", 0.2481, 0.7217, 0.0238]], "relaxed_in": "r²SCAN+rVV10", "starting_structure": "a measured one from the Crystallography Open Database"}, "ground_state": {"method": "r²SCAN+rVV10", "program": "dft", "energy_above_hull_meV_per_atom": 179, "band_gap_eV": 1.36, "magnetic_order": "none"}, "notes_on_the_results": {"notes": ["The gap with spin–orbit coupling is HSE06's, less the 0.07 eV that the coupling takes from the gap in r²SCAN on this structure."]}, "run_times": {"this_property": ["HSE06 single point with band energies (31 atoms, 48 k-points, bands at 5 k-points): 20 s on 32 vCPUs (AMD EPYC).", "r²SCAN single point, 2 runs (31 atoms): 8 s (36 k-points) and 15 s (144 k-points) on 16 vCPUs (AMD EPYC).", "r²SCAN single point with band energies, 2 runs (31 atoms, 36 k-points): 8 s (bands at 14 k-points) and 14 s (bands at 118 k-points) on 16 vCPUs (AMD EPYC).", "r²SCAN+SOC single point with band energies (31 atoms, 36 k-points, with a search for the band edges over many further k-points): 19 s on 16 vCPUs (AMD EPYC).", "Together these used 28 vCPU-minutes.", "Of these, the runs added for a study of the band edges with spin–orbit coupling (methods run: r²SCAN, r²SCAN+SOC) used 17 vCPU-minutes.", "A calculation may also rest on runs that weren't added for it."]}}